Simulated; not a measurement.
{"formula": "KPF6", "space_group": "R-3", "property": "spin–orbit splittings at the band edges", "method": {"name": "r²SCAN with spin–orbit coupling", "program": "dft", "known_error": "In our tests on 11 semiconductors with no atom heavier than tellurium, r²SCAN's split-off energies were typically 5% under the measured ones (in Carrier and Wei, arXiv:cond-mat/0403409), while its gaps are usually too narrow, and its spin splittings have had only one test against measurement (Sakano et al., arXiv:1205.3005)."}, "notes": ["The bands, and so the gap, were made self-consistent with spin–orbit coupling, with no atom moved.", "The crystal has an inversion, which with time reversal keeps every level twofold, so no band's spins are split.", "The remaining notes are on the crystal's structure and ground state.", "The gap of a halide in r²SCAN is typically 25 to 35% too narrow, by our tests."], "values": {"r²SCAN_gap_without_the_coupling_eV": 8.61, "r²SCAN_gap_with_the_coupling_eV": 8.61, "valence_top_at": "Γ", "conduction_bottom_at": "Γ", "valence_spin_splitting_meV": 0, "valence_spin_splitting_coefficient_α_eV_Å": 0, "conduction_spin_splitting_meV": 0, "conduction_spin_splitting_coefficient_α_eV_Å": 0}, "structure": {"cell": {"a": 7.142, "c": 7.031}, "sites": [["K", "3a", 0, 0, 0], ["P", "3b", 0, 0, 0.5], ["F", "18f", 0.0707, 0.2092, 0.6337]], "relaxed_in": "r²SCAN", "starting_structure": "a calculated one from the Materials Project"}, "ground_state": {"method": "r²SCAN", "program": "dft", "energy_above_hull_meV_per_atom": 0, "magnetic_order": "none"}, "notes_on_the_results": {"notes": ["Without the coupling, neither edge is a threefold level that lies clear of the other bands, so no split-off energy is given."]}, "run_times": {"this_property": ["r²SCAN+SOC single point with band energies (8 atoms, 100 k-points, with a search for the band edges over many further k-points): 11 s on 16 vCPUs (AMD EPYC)."]}}